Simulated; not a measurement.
{"formula": "Cs2Zn(N3)4", "space_group": "Pca2_1", "property": "refractive index and optical absorption", "method": {"name": "r²SCAN by independent particles, moved to HSE06's gap, without excitons, local fields, phonons or spin–orbit coupling", "program": "dft", "known_error": "In our tests on 54 crystals with direct gaps over 1.2 eV, it missed the refractive index measured below the gap by 3% on average, while Abbe numbers were about a quarter too high, and absorption near the edge was often only half the measured."}, "notes": ["Local fields, which are strong in a molecule or a molecular ion, would lower the index most along its bonds, and can halve the birefringence.", "Coordinates of k are in the reciprocal axes of the conventional cell.", "The remaining notes are on the crystal's structure and ground state.", "r²SCAN makes azides too stable beside N₂. So an azide can seem stable though the real one would release energy by giving off N₂.", "The gap in r²SCAN is typically 20 to 30% too narrow, by our tests."], "structure": {"cell": {"a": 21.666, "b": 6.842, "c": 7.443}, "sites": [["Cs", "4a", 0.0154, 0.1769, 0], ["Cs", "4a", 0.1953, 0.181, 0.2552], ["Zn", "4a", 0.1309, 0.571, 0.7665], ["N", "4a", 0.0561, 0.2309, 0.413], ["N", "4a", 0.0572, 0.3384, 0.5331], ["N", "4a", 0.056, 0.4481, 0.6571], ["N", "4a", 0.0945, 0.8062, 0.2008], ["N", "4a", 0.1089, 0.6724, 0.1157], ["N", "4a", 0.1073, 0.8576, 0.7381], ["N", "4a", 0.1239, 0.5321, 0.0308], ["N", "4a", 0.1354, 0.0009, 0.775], ["N", "4a", 0.1599, 0.1468, 0.8109], ["N", "4a", 0.2059, 0.5347, 0.6188], ["N", "4a", 0.2286, 0.6801, 0.5581], ["N", "4a", 0.2482, 0.8165, -0.0028]], "relaxed_in": "r²SCAN", "starting_structure": "a measured one from the Crystallography Open Database"}, "values": {"refractive_index_at_long_wavelengths": 1.76, "electronic_permittivity": 3.11, "refractive_index_at_589_nm": 1.8, "refractive_index_at_589_nm_by_polarisation": {"along a": 1.62, "along b": 2.01, "along c": 1.76}, "birefringence_at_long_wavelengths": 0.351, "birefringence_at_589_nm": 0.384, "abbe_number": 27, "onset_of_direct_absorption_at_1_per_μm_eV": 5.33, "onset_above_band_gap_eV": 0.02, "onset_of_direct_absorption_at_10_per_μm_eV": 5.53, "direct_absorption_at_589_nm_per_μm": 0, "efficiency_of_an_ideal_solar_cell_0.5_μm_thick_by_direct_absorption_percent": 0.0}, "ground_state": {"method": "r²SCAN", "program": "dft", "energy_above_hull_meV_per_atom": 166, "magnetic_order": "none"}, "notes_on_the_results": {"notes": ["Every transition is moved up by 0.96 eV, which makes the least direct gap 5.31 eV, as in HSE06. That is also its band gap, to within 0.02 eV.", "The transition across r²SCAN's least direct gap, at the zone-boundary point k = (0, 0.5, 0), is weak: its Kane energy 2|p|²/m is 0.16 eV, as a mean over polarisations (0.02 along a, 0.22 along b and 0.25 along c). That is summed over the 4 transitions within about 0.03 eV of the lowest. The first transition at that point whose mean Kane energy is 1 eV or more lies 0.71 eV higher.", "The polarisations' onsets lie close together: their spread, from where one reaches 1 per μm to where all do, is 0.08 eV.", "Up to 12 eV, the mean ε₂, smoothed by 0.1 eV, has peaks of 1.5 at 5.7 eV and 8.7 at 6.7 eV.", "The onsets share the error of HSE06's gap. In our tests on crystals other than halides to which it gave 4 to 6 eV, HSE06 missed 14 measured band gaps by 0.4 eV on average, nearly always too narrow, and 28 edges of absorption by as much, either way."]}, "run_times": {"this_property": ["HSE06 single point with band energies (60 atoms, 9 k-points, bands at 8 k-points): 93 s on 32 vCPUs (AMD EPYC).", "r²SCAN single point with independent-particle optics (60 atoms, 18 k-points, 396 bands, k·p interpolation between the k-points): 1.7 min on 16 vCPUs (AMD EPYC).", "r²SCAN single point with independent-particle optics (60 atoms, 18 k-points, 1 k-point for the optics, 116 empty bands): 73 s on 16 vCPUs (AMD EPYC).", "Together these used 97 vCPU-minutes."]}}